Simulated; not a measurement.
{"formula": "ZrOs2", "space_group": "P6_3/mmc", "property": "core-level shift in X-ray photoemission", "of": {"line": "Os 4f", "reference": "osmium, in space group 194"}, "method": {"name": "r²SCAN without spin–orbit coupling, with a core electron lifted to the Fermi level on one atom in a supercell of 36 atoms, and the valence electrons relaxed (ΔSCF). Our own script subtracts the reference crystal's result", "program": "VASP 6.6.1", "known_error": "In our tests on 43 lines of metals it missed the measured shifts by 0.3 eV on average, and Pd's and Pt's in intermetallics were about 0.6 too high."}, "notes": ["The sites of Os are numbered as the structure lists them, and a value without a site is the mean over its atoms.", "A positive shift is a higher binding energy than the reference's. The initial-state part is from the level's depth in the ground state, and the screening part is positive where the hole is screened less well than in the reference. Satellites, vibrations and surfaces are left out.", "The level's depth is from the crystal's own cell, and the screening part from two runs of the supercell with the same settings, with the hole and without. There the hole's atom is a species of its own, and the others may have softer PAW files.", "The reference was calculated at its measured structure."], "caution": "The crystal's structure or ground state is in some doubt; see the notes after the results.", "structure": {"cell": {"a": 5.197, "c": 8.585}, "sites": [["Zr", "4f", "1/3", "2/3", 0.0672], ["Os", "2a", 0, 0, 0], ["Os", "6h", 0.8277, 0.6554, 0.25]], "relaxed_in": "r²SCAN", "starting_structure": "a measured one from the Crystallography Open Database"}, "values": {"binding_energy_from_the_fermi_level_eV": 50.24, "binding_energy_shift_eV": -0.46, "initial_state_part_eV": -0.41, "screening_part_eV": -0.05, "binding_energy_from_the_fermi_level_by_site_eV": {"Os1": 50.15, "Os2": 50.27}, "binding_energy_shift_by_site_eV": {"Os1": -0.55, "Os2": -0.43}, "initial_state_part_by_site_eV": {"Os1": -0.52, "Os2": -0.37}, "screening_part_by_site_eV": {"Os1": -0.03, "Os2": -0.06}, "counted_from": "the Fermi level", "reference_counted_from": "the Fermi level"}, "ground_state": {"method": "r²SCAN", "program": "our DFT code", "energy_above_hull_meV_per_atom": 0, "magnetic_order": "none"}, "notes_on_the_results": {"notes": ["The remaining notes are on the crystal's structure and ground state.", "Learned potentials relaxed some other structures of this formula and put them higher, and DFT didn't calculate them, so one may still be lower."]}, "run_times": {"this_property": ["VASP, r²SCAN ground state with its core levels, 2 runs: 22 s (2 atoms, 8,640 k-points) and 2.4 min (12 atoms, 600 k-points) on 16 vCPUs (AMD EPYC).", "VASP, r²SCAN ΔSCF core-level binding energy from a ground state and a core-hole run, 3 runs (36 atoms, 4×4×4 k-mesh): 7.7 to 16 min each on 16 vCPUs, summing to 33 min.", "Together these used 9.7 vCPU-hours.", "Its runs, timed or not, include those on its reference."]}}